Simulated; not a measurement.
{"formula": "Sr3In2P4", "space_group": "Pnnm", "property": "phonon spectrum", "method": {"name": "harmonic phonons by finite displacements in r²SCAN+rVV10", "program": "The DFT code for the forces and phonopy 4.13 for the interpolation, with our own scripts for the force constants and sums", "known_error": "In our tests of r²SCAN on insulators without moments, the highest optical frequency at Γ, without any longitudinal shift, was typically 1.3% from the measured one (91 crystals) and the entropy at 298 K 1.2% (62), with nine in ten within about 6 and 4%, but one soft polar mode was 30% too low."}, "notes": ["The force constants are from frozen waves at 12 distinct wavevectors, on a superlattice that is at least 13 Å across.", "The LO–TO splitting is from Born charges and ε∞ found by perturbation theory with r²SCAN.", "The optical frequencies at Γ are without the shift of the longitudinal modes.", "The sums over the modes are given whether or not the crystal survives to each temperature, and leave out anharmonicity and thermal expansion.", "An instability between the calculated wavevectors could be missed, as could a weak one to a uniform strain.", "The Debye temperature is that of a Debye spectrum with the same mean frequency, and can lie far from the usual one, which rests on the sound waves.", "The dispersion's lines are in the reciprocal axes of the conventional cell, and run from Γ up to the wave that doubles the primitive cell. A point with * is interpolated, which is least sure for the lowest branches, and can make a real mode imaginary. At ζ = 0 the longitudinal modes have their shift for that direction.", "Wavevectors q are in the reciprocal axes of the conventional cell."], "caution": "The crystal's structure or ground state is in some doubt; see the notes after the results.", "structure": {"cell": {"a": 6.849, "b": 16.289, "c": 4.297}, "sites": [["Sr", "2a", 0, 0, 0], ["Sr", "4g", 0.2883, 0.1985, 0], ["In", "4g", 0.1341, 0.4146, 0], ["P", "4g", 0.2388, 0.5676, 0], ["P", "4g", 0.2453, 0.8339, 0]], "relaxed_in": "r²SCAN+rVV10", "starting_structure": "a calculated one from the Materials Project"}, "values": {"has_imaginary_modes": false, "highest_frequency_cm-1": 332, "optical_frequencies_at_gamma_cm-1": [40, 56, 59, 60, 62, 73, 88, 89, 91, 91, 96, 99, 101, 104, 107, 107, 109, 115, 117, 118, 120, 120, 135, 143, 143, 160, 166, 170, 174, 176, 177, 212, 212, 224, 224, 244, 252, 253, 255, 255, 257, 258, 275, 279, 282, 294, 301, 302, 309, 310, 324], "highest_longitudinal_frequency_at_gamma_cm-1": 332, "frequencies_at_zone_boundary_cm-1": {"q = (0, 1/2, 0)": [25, 25, 33, 33, 47, 47, 67, 67, 72, 72, 91, 91, 96, 96, 96, 96, 102, 102, 110, 110, 118, 118, 119, 119, 132, 132, 142, 142, 162, 162, 177, 177, 177, 177, 212, 212, 224, 224, 252, 252, 255, 255, 257, 257, 275, 275, 283, 283, 299, 299, 310, 310, 324, 324], "q = (1/2, 0, 0)": [38, 38, 59, 59, 60, 60, 68, 68, 71, 71, 86, 86, 94, 94, 103, 103, 104, 104, 105, 105, 118, 118, 121, 121, 129, 129, 146, 146, 162, 162, 177, 177, 187, 187, 218, 218, 219, 219, 251, 251, 253, 253, 254, 254, 268, 268, 287, 287, 295, 295, 309, 309, 322, 322], "q = (1/2, 1/2, 0)": [38, 38, 57, 57, 63, 63, 68, 68, 80, 80, 86, 86, 89, 89, 95, 95, 104, 104, 104, 104, 118, 118, 125, 125, 130, 130, 147, 147, 162, 162, 177, 177, 186, 186, 218, 218, 219, 219, 252, 252, 253, 253, 254, 254, 268, 268, 287, 287, 294, 294, 309, 309, 322, 322], "q = (1/2, 0, 1/2)": [61, 61, 65, 65, 71, 71, 78, 78, 85, 85, 104, 104, 112, 112, 113, 113, 114, 114, 116, 116, 122, 122, 128, 128, 148, 148, 150, 150, 166, 166, 173, 173, 176, 176, 236, 236, 244, 244, 250, 250, 262, 262, 274, 274, 276, 276, 282, 282, 287, 287, 297, 297, 300, 300], "q = (1/2, 1/2, 1/2)": [61, 61, 65, 65, 71, 71, 79, 79, 83, 83, 107, 107, 109, 109, 114, 114, 116, 116, 116, 116, 119, 119, 135, 135, 139, 139, 156, 156, 164, 164, 174, 174, 175, 175, 237, 237, 244, 244, 249, 249, 262, 262, 274, 274, 276, 276, 282, 282, 287, 287, 297, 297, 300, 300], "q = (0, 0, 1/2)": [70, 70, 78, 78, 80, 80, 90, 90, 93, 93, 96, 96, 107, 107, 113, 113, 117, 117, 121, 121, 122, 122, 130, 130, 132, 132, 150, 150, 156, 156, 166, 166, 171, 171, 235, 235, 243, 243, 247, 247, 264, 264, 264, 264, 282, 282, 285, 285, 292, 292, 295, 295, 301, 301], "q = (0, 1/2, 1/2)": [70, 70, 77, 77, 81, 81, 90, 90, 91, 91, 102, 102, 102, 102, 114, 114, 117, 117, 120, 120, 124, 124, 124, 124, 141, 141, 144, 144, 156, 156, 166, 166, 171, 171, 235, 235, 243, 243, 247, 247, 262, 262, 266, 266, 282, 282, 285, 285, 292, 292, 295, 295, 301, 301]}, "dispersion_cm-1": {"(ζ, 0, 0)": {"ζ = 0": [0, 0, 0, 40, 56, 59, 60, 67, 73, 88, 91, 91, 91, 96, 99, 101, 105, 107, 107, 109, 115, 117, 118, 120, 120, 135, 143, 143, 166, 170, 172, 174, 176, 194, 212, 212, 224, 224, 244, 252, 253, 255, 255, 258, 267, 275, 279, 294, 301, 302, 303, 309, 310, 332], "ζ = 1/4*": [29, 34, 35, 43, 54, 63, 66, 72, 74, 76, 84, 89, 94, 95, 102, 103, 103, 104, 107, 108, 113, 116, 120, 125, 125, 132, 142, 149, 164, 165, 172, 175, 183, 192, 214, 214, 222, 222, 246, 252, 253, 254, 255, 255, 267, 271, 283, 291, 294, 301, 306, 309, 316, 328], "ζ = 1/2": [38, 38, 59, 59, 60, 60, 68, 68, 71, 71, 86, 86, 94, 94, 103, 103, 104, 104, 105, 105, 118, 118, 121, 121, 129, 129, 146, 146, 162, 162, 177, 177, 187, 187, 218, 218, 219, 219, 251, 251, 253, 253, 254, 254, 268, 268, 287, 287, 295, 295, 309, 309, 322, 322]}, "(0, ζ, 0)": {"ζ = 0": [0, 0, 0, 40, 56, 59, 60, 62, 73, 88, 89, 91, 91, 96, 99, 101, 105, 107, 107, 109, 115, 117, 118, 120, 120, 135, 143, 143, 160, 170, 171, 176, 177, 178, 212, 212, 224, 224, 252, 253, 255, 255, 257, 258, 271, 279, 282, 284, 294, 302, 309, 310, 324, 325], "ζ = 1/4*": [13, 17, 25, 35, 48, 59, 60, 68, 73, 79, 91, 91, 91, 95, 99, 100, 102, 104, 109, 110, 116, 118, 119, 120, 123, 137, 139, 144, 160, 166, 175, 176, 177, 178, 212, 212, 224, 224, 252, 253, 255, 255, 257, 258, 272, 278, 283, 284, 296, 301, 309, 310, 324, 325], "ζ = 1/2": [25, 25, 33, 33, 47, 47, 67, 67, 72, 72, 91, 91, 96, 96, 96, 96, 102, 102, 110, 110, 118, 118, 119, 119, 132, 132, 142, 142, 162, 162, 177, 177, 177, 177, 212, 212, 224, 224, 252, 252, 255, 255, 257, 257, 275, 275, 283, 283, 299, 299, 310, 310, 324, 324]}, "(0, 0, ζ)": {"ζ = 0": [0, 0, 0, 40, 56, 59, 60, 62, 73, 88, 89, 91, 91, 96, 99, 101, 105, 107, 107, 109, 115, 117, 118, 120, 120, 135, 143, 143, 160, 166, 170, 174, 176, 177, 212, 212, 224, 234, 244, 253, 255, 255, 257, 258, 275, 279, 282, 294, 301, 302, 308, 309, 310, 324], "ζ = 1/4": [52, 57, 58, 64, 64, 70, 74, 79, 89, 89, 93, 95, 101, 107, 109, 109, 109, 113, 114, 116, 116, 119, 121, 125, 131, 140, 141, 144, 150, 152, 168, 169, 169, 173, 232, 233, 234, 237, 239, 246, 263, 263, 270, 272, 276, 278, 283, 291, 292, 297, 302, 305, 305, 306], "ζ = 1/2": [70, 70, 78, 78, 80, 80, 90, 90, 93, 93, 96, 96, 107, 107, 113, 113, 117, 117, 121, 121, 122, 122, 130, 130, 132, 132, 150, 150, 156, 156, 166, 166, 171, 171, 235, 235, 243, 243, 247, 247, 264, 264, 264, 264, 282, 282, 285, 285, 292, 292, 295, 295, 301, 301]}}, "density_of_states": {"bin_width_cm-1": 20, "percent_of_modes": [0, 1, 4, 9, 9, 15, 9, 7, 8, 1, 1, 5, 7, 8, 9, 6, 1]}, "mean_frequency_cm-1": 170, "mean_frequency_by_element_cm-1": {"Sr": 114, "In": 120, "P": 238}, "debye_temperature_of_the_mean_frequency_K": 327, "widest_gap_cm-1": 18, "branch_groups": [{"branches": 34, "range_cm-1": [0, 194], "kinetic_energy_percent": {"Sr": 51, "In": 31, "P": 18}}, {"branches": 20, "range_cm-1": [212, 332], "kinetic_energy_percent": {"P": 90}}], "zero_point_energy_meV_per_atom": 31.7, "vibrational_free_energy_meV_per_atom": {"50 K": 31, "100 K": 27, "200 K": 7, "298 K": -23, "600 K": -159, "1000 K": -399}, "vibrational_entropy_J_per_K_mol_atoms": {"50 K": 4.0, "100 K": 12.0, "200 K": 25.1, "298 K": 34.1, "600 K": 50.9, "1000 K": 63.6}, "isochoric_heat_capacity_J_per_K_mol_atoms": {"50 K": 7.7, "100 K": 15.6, "200 K": 21.6, "298 K": 23.3, "600 K": 24.5, "1000 K": 24.8}, "isochoric_specific_heat_at_298_K_J_per_g_K": 0.34, "mean_on_site_force_constant_N_per_m": {"Sr": 78, "In": 123, "P": 111}, "rms_displacement_along_one_axis_at_298_K_Å": {"Sr": 0.104, "In": 0.093, "P": 0.094}, "rms_displacement_along_one_axis_at_0_K_Å": {"Sr": 0.044, "In": 0.039, "P": 0.052}, "rms_displacement_by_axis_at_298_K_Å": {"Sr": {"a": 0.123, "b": 0.097, "c": 0.09}, "In": {"a": 0.098, "b": 0.086, "c": 0.094}, "P": {"a": 0.106, "b": 0.088, "c": 0.086}}}, "ground_state": {"method": "r²SCAN+rVV10", "program": "dft", "energy_above_hull_meV_per_atom": 0, "magnetic_order": "none"}, "notes_on_the_results": {"notes": ["The zone's boundary is listed only where a wave doubles the cell. The softest mode there has 41% of its kinetic energy on Sr, 39% on In and 20% on P, and moves the atoms mostly along a.", "The remaining notes are on the crystal's structure and ground state.", "Learned potentials relaxed some other structures of this formula and put them higher, and DFT didn't calculate them, so one may still be lower.", "At its size, the gap in r²SCAN+rVV10 is typically 20 to 40% too narrow, by our tests, and can be under half the real one."]}, "run_times": {"this_property": ["r²SCAN+rVV10 single point, 79 runs: from 19 s (18 atoms, 128 k-points) to 2.0 min (36 atoms, 64 k-points) on 16 vCPUs (AMD EPYC), summing to 88 min.", "r²SCAN+rVV10 single point, 28 runs (72 atoms, 32 k-points): 1.7 to 3.3 min each on 16 vCPUs (AMD EPYC), summing to 64 min.", "r²SCAN DFPT permittivity and Born charges with their ground state (18 atoms, 48 k-points, 234-point k-mesh for the density and further k-points of its own for the field's response): 2.6 min on 16 vCPUs (AMD EPYC).", "phonopy, phonon spectrum and thermal properties from given force constants (18 atoms): 4 s on 4 vCPUs (AMD EPYC).", "phonopy, phonon density of states from given force constants (18 atoms): 3 s on 4 vCPUs (AMD EPYC).", "phonopy, phonon dispersion from given force constants (18 atoms): 2 s on 4 vCPUs (AMD EPYC).", "Together these used 41 vCPU-hours."]}}